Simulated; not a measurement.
{"formula": "PdBi2", "space_group": "Fm-3m", "property": "relaxed structure and formation energy", "method": {"name": "r²SCAN+rVV10", "program": "dft"}, "notes": ["A learned potential took the relaxation's first steps, and DFT finished it. No distortion of lower symmetry was looked for, except any that an order of spins or orbitals brings, so the crystal may be unstable against one.", "The values with spin–orbit coupling rest on a further run, with no atom moved. All the others leave it out. In our tests on four compounds of Pb, formation energies lay 0.12 eV per atom below measured enthalpies on average without the coupling, and 0.03 below with it.", "The hull is built from a list of measured and predicted phases of these elements, in the same method. Most of those were relaxed by a learned potential and then loosely by DFT, which in a few left the potential's cell as it was.", "In our tests the cohesive energies of 22 transition metals missed by 0.4 eV per atom on average, and a compound carries its elements' errors in proportion.", "Without spin–orbit coupling, which lowers free atoms of Tl, Pb, Bi and Po, the cohesive energy is too high.", "The states at the Fermi level are averaged over about 0.1 eV.", "The formation energy is relative to fcc Pd (ferromagnetic in r²SCAN+rVV10, unlike the real metal; the moments lower that metal by about 10 meV per Pd atom) and rhombohedral Bi."], "structure": {"cell": {"a": 6.77}, "sites": [["Pd", "4a", 0, 0, 0], ["Bi", "8c", 0.25, 0.25, 0.25]], "relaxed_in": "r²SCAN+rVV10", "before_relaxation": {"source": "a calculated one from the Alexandria database", "space_group": "Fm-3m", "cell": {"a": 6.851}, "sites": [["Pd", "4a", 0, 0, 0], ["Bi", "8c", 0.25, 0.25, 0.25]]}}, "values": {"formation_energy_eV_per_atom": -0.222, "energy_above_hull_meV_per_atom": 0, "cohesive_energy_eV_per_atom": 3.4, "band_gap_eV": 0.0, "states_at_fermi_level_per_eV_per_atom": 0.34, "unenhanced_sommerfeld_coefficient_mJ_per_K2_per_mol_of_atoms": 0.8, "density_g_per_cm3": 11.22, "volume_Å3_per_atom": 25.86, "magnetic_order": "none", "formation_energy_with_spin_orbit_eV_per_atom": -0.167, "band_gap_with_spin_orbit_eV": 0.0, "states_at_fermi_level_with_spin_orbit_per_eV_per_atom": 0.37, "dimensions_of_bonding": 3, "is_polar": false, "nearest_neighbours_Å": {"Pd–Bi": 2.93}, "neighbours": {"Pd": "8 Bi at 2.93 Å [cube]", "Bi": "4 Pd at 2.93 Å and 6 Bi at 3.39 Å"}, "lowest_mixture_of_other_formulas": [{"formula": "PdBi", "space_group": "P6_3/mmc", "share_of_atoms": 0.667, "formation_energy_eV_per_atom": -0.306, "structure_is_from": "the Materials Project"}, {"formula": "Bi", "share_of_atoms": 0.333}], "energy_above_that_mixture_meV_per_atom": -18}, "measured": ["Measured on PdBi2 (β, I4/mmm): Sommerfeld coefficient 2.52 mJ/(K²·mol of atoms) (single crystal, specific heat).", "Measured on Bi2Pd (I4/mmm): Sommerfeld coefficient 2.46 mJ/(K² mol of atoms) (at a low temperature, by relaxation calorimetry, on a single crystal).", "Measured on Bi2Pd (phase not stated): band gap 0 eV (a metal, no gap).", "Measured on Bi2Pd (C2/m): band gap 0 eV (a metal, no gap).", "Measured on PdBi2 (froodite, C2/m): density 11.5 g/cm³ (synthetic, measured).", "Measured on Bi2Pd (I4/mmm): volume 24.46 Å³/atom (diffraction)."], "notes_on_the_results": {"notes": ["Another structure of this formula, a measured one (COD 9012855) in space group C2/m, lies 9 meV per atom above the crystal.", "The relaxed crystal is itself among the listed phases, one from Alexandria.", "No lower state came from starting with parallel spins."], "on_the_method": {"known_error": "On compounds with a large volume per atom in our tests, it missed measured formation enthalpies by 0.06 eV per atom and volumes by 1.7% on average. Its competing phases and elements may have used any of our builds. Put on one zero, their energies agreed within 0.13 meV per atom in nine of ten, but about one magnetic run in fifty ended in another state."}}, "run_times": {"relaxation_and_ground_state": ["The learned potential PET-MAD, first guess at the structure, which DFT may not use (3 atoms): 15 s on 4 vCPUs (AMD EPYC).", "r²SCAN+rVV10 single point, 4 runs (3 atoms): from 4 s (5×5×5 k-mesh, spin-polarised) to 6 s (432 k-points, spin-polarised, light settings) on 4 vCPUs, summing to 19 s.", "r²SCAN+rVV10 relaxation, 2 runs (3 atoms): 5 s (8×8×8 k-mesh, 5 steps) and 9 s (14×14×14 k-mesh, 4 steps) on 4 vCPUs (AMD EPYC).", "r²SCAN+rVV10 single point with band energies (3 atoms, 8×8×8 k-mesh, bands at 108 k-points): 5 s on 4 vCPUs (AMD EPYC).", "r²SCAN+rVV10 single point with density of states (3 atoms, 12×12×12 k-mesh): 9 s on 4 vCPUs (AMD EPYC).", "r²SCAN+rVV10+SOC single point with density of states (3 atoms, 12×12×12 k-mesh): 10 s on 16 vCPUs (AMD EPYC).", "Together these used 6.8 vCPU-minutes."]}}